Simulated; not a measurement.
{"formula": "Sr7La", "space_group": "Fm-3m", "property": "orbital make-up of the electronic states", "method": {"name": "r²SCAN, with Löwdin's projections of the states", "program": "our DFT code", "known_error": "In our tests on 61 crystals, our DFT code and VASP agreed within 0.05 eV on a centre and 1 point on a share nine times in ten, but another choice of orbitals often changes a share by 10 to 60% of itself, and typically moves a centre by 0.1 eV, or by 0.3 for an early metal's d and 0.7 for a metal's p."}, "notes": ["Our DFT code projects the states on free atoms' orbitals, made orthogonal by Löwdin's method, and our own script averages over energy, so counts and shares are approximate.", "A shell's centre is the mean energy of the middle 80% of its filled states, over all its element's atoms, and its marks are the means around their 10% and 90% points. Its count includes its share of the bonds, so a formally empty shell has one too.", "Energies are from the Fermi level, and states are counted down to −12 eV, or −17 for La 5d. A shell may have gaps between its marks, so its centre is a mean and needn't be a level. Weight in a distant band can pull a mark far out, and the centre too.", "Densities of states are of both spins, and are converged to about 5%, except beside narrow peaks and in dips. Those at the Fermi level are averaged over about 0.1 eV, so beside a steep edge they take in its tail.", "The rest of the states lies in shells that aren't named, such as most elements' outer s, or in no orbital, as between the atoms. Most metals' empty p shells aren't projected on, so their neighbours' counts and shares take in part of that weight.", "The empty d shell of Sr is projected on for the shares, and not for the counts.", "The d shells of Sr and La are wide enough to take in part of the neighbours' states, so their weight in the filled states and at the Fermi level can be too high.", "The f shell of La is empty in the free atom, so its count is mixed in from other states, and its weight in the filled states and at the Fermi level depends much on the projection.", "The remaining notes are on the crystal's structure and ground state.", "r²SCAN can give a metal moments that are too large, or that the real one lacks, and can choose the wrong order."], "structure": {"cell": {"a": 12.045}, "sites": [["Sr", "4a", 0, 0, 0], ["Sr", "24d", 0, 0.25, 0.25], ["La", "4b", 0.5, 0.5, 0.5]], "relaxed_in": "r²SCAN", "starting_structure": "a calculated one from the Alexandria database"}, "values": {"filled_shells": {"La 5d": {"electrons_per_atom": 2.8, "centre_eV": -0.55, "lower_mark_eV": -1.3, "upper_mark_eV": -0.2}, "La 4f": {"electrons_per_atom": 0.025, "centre_eV": null}}, "states_at_the_fermi_level_per_eV_per_atom": 0.83, "mean_states_per_eV_per_atom_in_ranges_from_the_fermi_level": {"−1.5 to 0 eV": 0.98, "−0.3 to 0 eV": 1.55, "0 to 0.3 eV": 0.75, "0 to 1.5 eV": 2.65}, "shares_at_the_fermi_level_percent": {"Sr 4d": 66, "La 5d": 11, "La 4f": 1, "the rest": 23}, "states_at_the_fermi_level_per_eV_per_atom_of_its_element": {"Sr 4d": 0.63, "La 5d": 0.71, "La 4f": 0.05}}, "ground_state": {"method": "r²SCAN", "program": "our DFT code", "energy_above_hull_meV_per_atom": 63, "magnetic_order": "ferromagnetic"}, "notes_on_the_results": {"notes": ["La 4f's centre comes out at −0.35 eV, with marks at −1.0 and 0.0, but it holds too few electrons for those to be given as values.", "Within 1.5 eV of the Fermi level the density of states, per eV and atom and averaged over about 0.1 eV, is highest (7.07) at +1.40 eV. Within 1.5 eV of the Fermi level it is lowest (0.56) at the lower end of that range."]}, "run_times": {"this_property": ["Our DFT code, r²SCAN single point with density of states, 4 runs (8 atoms, 10×10×10 k-mesh for the density of states, spin-polarised): from 33 s (5×5×5 k-mesh) to 46 s (8×8×8 k-mesh) on 16 vCPUs (AMD EPYC), summing to 2.6 min.", "Of these, the runs added for the analysis of the shells (methods run: r²SCAN) used 21 vCPU-minutes.", "Of these, the runs added for the analysis of the Fermi level (methods run: r²SCAN) used 21 vCPU-minutes.", "A calculation may also rest on runs that weren't added for it."]}}